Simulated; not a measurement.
{"formula": "SrNi2TeO6", "space_group": "R3", "property": "effective masses", "method": {"name": "r²SCAN+U without spin–orbit coupling or phonons, as the bare bands' conductivity masses, averaged over each edge's carriers at 300 K", "program": "The DFT code and BoltzTraP2 26.3.1"}, "notes": ["A carrier's mass is the harmonic mean over directions.", "The distance to the next band is the least at one k-point, among the states within 0.1 eV of the edge.", "A density-of-states mass is that of one band with both spins which would hold as many carriers.", "The moments are held in their order, which a real crystal may have lost at 300 K. Another order, even of nearly the same energy, can halve or double a heavy mass.", "These masses can depend strongly on the U, and with the same U two codes differed by a quarter in one of our tests. Real carriers in such a crystal may hop as small polarons, which are left out.", "Coordinates of k are in the reciprocal axes of the conventional cell.", "The remaining notes are on the crystal's structure and ground state.", "In our tests on oxides of divalent Mn or Ni, the gap in r²SCAN with a U was mostly too narrow, by up to 1.8 eV.", "r²SCAN+U can choose the wrong magnetic order, or give one to a crystal that really has none."], "caution": "Some of these results are doubtful; see the notes after them.", "structure": {"cell": {"a": 5.341, "c": 14.551}, "sites": [["Sr", "3a", 0, 0, 0], ["Ni", "3a", 0, 0, 0.2124], ["Ni", "3a", 0, 0, 0.7237], ["Te", "3a", 0, 0, 0.5262], ["O", "9b", 0.0016, 0.6808, 0.462], ["O", "9b", 0.1, 0.3633, 0.281]], "relaxed_in": "r²SCAN+U (U = 2.4 eV on Ni)", "starting_structure": "a calculated one from the Open Quantum Materials Database"}, "values": {"electron_mass_mₑ": 0.46, "electron_masses_by_direction_mₑ": {"in the ab plane": 0.45, "along c": 0.5}, "electron_density_of_states_mass_mₑ": 0.38, "effective_density_of_conduction_states_at_300_K_per_cm3": 6e+18, "conduction_bottom_at": "Γ", "distance_to_the_next_conduction_band_of_its_spin_eV": 1.04, "distance_to_the_conduction_bottom_of_the_other_spin_eV": 0.01, "hole_mass_mₑ": 11, "hole_masses_by_direction_mₑ": {"in the ab plane": 10, "along c": 12}, "hole_density_of_states_mass_mₑ": 12, "effective_density_of_valence_states_at_300_K_per_cm3": 1.1e+21, "valence_top_at": "near k = (0, 0, 1.07)", "distance_to_the_next_valence_band_of_its_spin_eV": 0.0, "distance_to_the_valence_top_of_the_other_spin_eV": 0.11}, "ground_state": {"method": "r²SCAN+U", "program": "dft", "energy_above_hull_meV_per_atom": 67, "magnetic_order": "ferrimagnetic"}, "notes_on_the_results": {"notes": ["The remaining notes are on the crystal's structure and ground state.", "The crystal lies 67 meV per atom above another structure of this formula, one from our own calculations in space group C2/m.", "Its opposed Ni moments are equal, as in an antiferromagnet, and it counts as ferrimagnetic only because no symmetry relates their sites."], "on_the_method": {"known_error": "We have no test on magnets or on bands as narrow as its holes', whose masses depend strongly on the functional and the U, and whose real carriers often hop as small polarons."}}, "run_times": {"this_property": ["r²SCAN+U single point with band energies, 6 runs (10 atoms, 7×7×7 k-mesh, spin-polarised): from 14 s (bands at 28 k-points) to 34 s (bands at 294 k-points) on 16 vCPUs (AMD EPYC), summing to 2.6 min.", "r²SCAN+U single point with band energies (10 atoms, 7×7×7 k-mesh, bands at 1 k-point, spin-polarised): 42 s on 4 vCPUs (AMD EPYC).", "BoltzTraP2, band interpolation and Boltzmann transport (10 atoms, 7 bands, 490 irreducible k-points): 40 s on 4 vCPUs (AMD EPYC).", "Together these used 48 vCPU-minutes."]}}